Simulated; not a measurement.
{"formula": "YScAgGa", "space_group": "F-43m", "property": "plasma frequency and Fermi velocity", "method": {"name": "r²SCAN", "program": "The DFT code and BoltzTraP2 26.3.1", "known_error": "In our tests on 28 metals, its plasma frequencies missed the measured ones by 13% in the median and were mostly too high, most of all in the magnets Fe and FeSn, at 1.7 and 2.6 times the measured."}, "notes": ["BoltzTraP2 interpolated the bands from 220 irreducible k-points. The sums over the Fermi surface are at 300 K, without spin–orbit coupling. The plasma frequency is Drude's, unscreened. All electrons are taken to have one mean free path λ, which isn't calculated. Correlations that make electrons heavier are left out."], "values": {"plasma_frequency_eV": 3.22, "rms_fermi_velocity_1e5_m_per_s": 3.84, "resistivity_times_mean_free_path_1e-16_ohm_m2": 18.8}, "structure": {"cell": {"a": 7.001}, "sites": [["Y", "4a", 0, 0, 0], ["Sc", "4b", 0.5, 0.5, 0.5], ["Ag", "4c", 0.25, 0.25, 0.25], ["Ga", "4d", 0.75, 0.75, 0.75]], "relaxed_in": "r²SCAN", "starting_structure": "a calculated one from the Alexandria database"}, "ground_state": {"method": "r²SCAN", "program": "dft", "energy_above_hull_meV_per_atom": 50, "magnetic_order": "none"}, "notes_on_the_results": {"notes": ["On their own k-mesh, these sums have 0.58 states per eV and atom at the Fermi level."]}, "run_times": {"this_property": ["r²SCAN single point with band energies, 5 runs (4 atoms, 8×8×8 k-mesh): from 7 s (bands at 45 k-points) to 15 s (bands at 320 k-points) on 4 vCPUs (AMD EPYC), summing to 51 s.", "BoltzTraP2, band interpolation and Boltzmann transport, 3 runs (4 atoms, 3 bands): from 5 s (45 irreducible k-points) to 6 s (220 irreducible k-points) on 4 vCPUs (AMD EPYC), summing to 16 s.", "Together these used 4.5 vCPU-minutes."]}}